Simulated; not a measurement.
{"formula": "SrLa4Sb5", "space_group": "Immm", "property": "electric field gradients and quadrupole couplings", "method": {"name": "r²SCAN+rVV10", "program": "dft", "known_error": "In our tests on 74 crystals, 83 quadrupole couplings of various elements lay typically 10% from the measured ones, and within 25% four times in five, though small ones can be far off."}, "notes": ["The gradients are for atoms at rest. Vzz is the tensor's principal value of largest size. A coupling is the size of eQVzz/h, for the isotope's tabulated quadrupole moment Q (Stone, IAEA, INDC(NDS)-0833, 2021). A site's number counts its element's sites in the structure's order.", "Spin–orbit coupling is left out, which can move the gradients at and beside Sb. In our tests it moved some heavy elements' by next to nothing, and Bi's in Bi₂Se₃ by over half."], "caution": "Some of these results are doubtful; see the notes after them.", "values": {"sites": {"Sr": {"Vzz_1e21_V_per_m2": -1.79, "asymmetry": 0.46, "isotope": "87Sr", "quadrupole_coupling_size_MHz": 13.2, "highest_NQR_line_MHz": 2.16}, "La1": {"Vzz_1e21_V_per_m2": 1.24, "asymmetry": 0.42, "isotope": "139La", "quadrupole_coupling_size_MHz": 6.19, "highest_NQR_line_MHz": 1.3}, "La2": {"Vzz_1e21_V_per_m2": 0.46, "asymmetry": 0.95, "isotope": "139La", "quadrupole_coupling_size_MHz": 2.3, "highest_NQR_line_MHz": 0.445}, "Sb1": {"Vzz_1e21_V_per_m2": -1.27, "asymmetry": 0.12, "Vzz_axis": "along b (towards a neighbouring Sr)", "isotope": "121Sb", "quadrupole_coupling_size_MHz": 16.7, "highest_NQR_line_MHz": 4.99}, "Sb2": {"Vzz_1e21_V_per_m2": 1.29, "asymmetry": 0.99, "isotope": "121Sb", "quadrupole_coupling_size_MHz": 16.9, "highest_NQR_line_MHz": 4.49}, "Sb3": {"Vzz_1e21_V_per_m2": 1.41, "asymmetry": 0.94, "Vzz_axis": "along c", "isotope": "121Sb", "quadrupole_coupling_size_MHz": 18.5, "highest_NQR_line_MHz": 4.96}}}, "structure": {"cell": {"a": 4.633, "b": 6.554, "c": 23.239}, "sites": [["Sr", "2a", 0, 0, 0], ["La", "4i", 0, 0, 0.2006], ["La", "4i", 0, 0, 0.4013], ["Sb", "2d", 0.5, 0, 0.5], ["Sb", "4j", 0.5, 0, 0.1049], ["Sb", "4j", 0.5, 0, 0.3011]], "relaxed_in": "r²SCAN+rVV10", "starting_structure": "a calculated one from the Alexandria database"}, "ground_state": {"method": "r²SCAN+rVV10", "program": "dft", "energy_above_hull_meV_per_atom": 52, "magnetic_order": "none"}, "notes_on_the_results": {"notes": ["At Sb1, a coarser mesh of k-points changes the gradient by 9%.", "At Sb2, a coarser mesh of k-points changes the gradient by 9%.", "At Sb3, a coarser mesh of k-points changes the gradient by 9%.", "By Löwdin's projections, Sb1's p orbital along the axis of Vzz holds 1.35 electrons, and the two across it 1.28 each on average; Sb2's p orbital along the axis of Vzz holds 1.27 electrons, and the two across it 1.30 each on average; Sb3's p orbital along the axis of Vzz holds 1.28 electrons, and the two across it 1.30 each on average. These counts move charge from anions to cations, so they compare only between sites with like neighbours, and to about 0.03 electron. In our tests an imbalance of under 0.2 electron followed the gradient poorly.", "At Sr, La1 and La2, a coarser mesh of k-points may change the gradient by up to a quarter, or by 0.04 × 10²¹ V/m² where it is small.", "Where the asymmetry is near 1, Vzz's sign and axis say little.", "The remaining notes are on the crystal's structure and ground state.", "Spin–orbit coupling takes the ground state's density of states at the Fermi level from 0.50 to 0.38 per eV per atom."]}, "run_times": {"this_property": ["r²SCAN+rVV10 single point with electric field gradients, 2 runs (10 atoms): 23 s (560 k-points) and 40 s (1,200 k-points) on 16 vCPUs (AMD EPYC).", "r²SCAN+rVV10 single point (10 atoms, 288 k-points): 20 s on 16 vCPUs (AMD EPYC).", "Together these used 22 vCPU-minutes."]}}